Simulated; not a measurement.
{"property": "core-level binding energies and their shifts (XPS)", "surface": "bare amorphous InGaZnO₄", "species": "H2S (hydrogen sulfide), adsorbed whole. Its S is bonded to 1 Zn of the surface. It donates 1 hydrogen bond.", "structure_from": "r²SCAN+rVV10 in our DFT code relaxed it, after a search with a learned potential. It's the lowest structure found in which the adsorbate stays whole, but the search also met a lower product of a reaction. In that functional it lies at -1.10 eV from the clean slab and the free adsorbate.", "series": ["Core levels after adsorption of the hydrides of Si, P, S and Cl on bare amorphous InGaZnO₄, changing the element"], "slab": "The slab was cut from a glass that the learned potential PET-MAD-S 1.6 quenched from the melt, and that r²SCAN+rVV10 relaxed to zero stress. Its lower part is held, and carries three split water molecules. That potential placed the water, and annealed the slab, and r²SCAN+rVV10 then chose among several forms. Here its cell has 51 O, 12 Zn, 12 In, 12 Ga, 8 H and S in all, on 1.16 nm², which makes 0.86 of the added species per nm². This is one patch of 1.2 nm² of one glass, whose sites differ from each other and from other patches'.", "definition": "A binding energy is the energy that takes one electron out of that atom's core shell, with the other electrons relaxed and the nuclei held, as in the main line of an X-ray photoelectron spectrum (XPS). It counts from the clean face's vacuum level, with the substrate's own lines held where they are on the clean face, as spectra are aligned in practice. A measured spectrum counts from the sample's Fermi level, and so lies several eV lower, so it's the distances between the lines here, the substrate's included, that compare with one. A shift is this line less the other, so that a positive one is a higher binding energy. Its initial-state part is the change in the depth of the shell's Kohn–Sham level without a hole, and its final-state part is the rest, which is negative where the hole is better screened. Satellites, multiplets and vibrations are left out.", "method": "Plane-wave PAW DFT in VASP 6.6.1, in r²SCAN, HSE06 and PBEsol, all on that one structure, with a cutoff of 450 eV, real-space projectors, Gaussian smearing of 0.05 eV, the Γ point, and the Coulomb kernel cut off across the vacuum. The PAW files are O, Zn, In_d, Ga_d, H and S_GW. Each energy is the difference of two self-consistent total energies, with and without the hole (ΔSCF). The hole is spherical and has no spin, and the rest of the core is frozen. The runs have no spin. The electron leaves the slab. Our own classical correction turns the thin slab, with a hole in every cell, into a thick solid with one hole. It treats the hole as a charge in a layered dielectric (after Komsa and Pasquarello, Phys. Rev. Lett. 110, 095505, 2013), whose permittivity is the slab's own answer to a field in r²SCAN. With a hole the bands' fillings are held, with few or no empty bands, so VASP's warnings of too few bands and of their order are expected. The energy is minimised until a step gains under 3 meV, or for at most 16 steps (twice, if those still gain over 30), in PBEsol from the ground state's orbitals, and then in each other functional from the last one's. That aims at the state which grows out of the ground state, though where the hole pulls an empty level down, electrons can drift into it. Charges are Bader's, from critic2, and count the hole's own. They're only a rough guide to a shift, since a hole makes its atom's basin swell, and the border between two atoms of one element moves easily. So a species' gain of Bader electrons overstates what the hole draws from the slab, most of all where its atom is bonded to the surface. A bond here is a distance within about 0.4 Å of the sum of two covalent radii.", "scale": "The calculation gives only differences, so each functional is made to match one measured line of each element, which no shift depends on: S 2p3/2 at 170.2 eV in H2S gas (as given by Jolly, 1980); Zn 2p3/2 at 1021.8 eV from the Fermi level in zinc (as given by the X-Ray Data Booklet), with HSE06 made to match r²SCAN on ZnMe2 gas instead; Ga 2p3/2 at 1116.4 eV from the Fermi level in gallium (as given by the X-Ray Data Booklet), with HSE06 made to match r²SCAN on GaMe3 gas instead; In 3d5/2 at 443.9 eV from the Fermi level in indium (as given by the X-Ray Data Booklet), with HSE06 made to match r²SCAN on InMe3 gas instead; O 1s at 539.9 eV in H2O gas (as given by Ozaki et al., 2016). ", "known_errors": "Our lab check was on OH, water and small molecules on oxides, half of them on TiO₂. r²SCAN missed 14 measured shifts between two lines of one element in one sample by 0.30 eV on average, or 11% of their mean size (HSE06 by 0.31 eV and PBEsol by 0.29 eV), and by 1.1 at most, and had the right sign in 14 of the 14 of 0.2 eV or more. It missed 4 distances between lines of unlike elements by 0.34 eV on average, or 0.16% (HSE06 by 0.26 eV and PBEsol by 0.53 eV), and by 0.5 at most. That met our own marks. It had no case like this one, with such a species on this sort of substrate, so these values' errors may be larger. The scale of Zn, Ga and In is set in a metallic crystal, and carries over to other materials less well. On such scales r²SCAN's binding energies of gases were off from measurements by -0.1 to +0.1 eV for Sn, -1.2 to -0.3 eV for Ti, -1.1 to -0.3 eV for Cr, +0.3 to +0.4 eV for Fe and +0.2 to +0.9 eV for Co (at most 0.3%), and no other element was tested. A distance between such a line and another element's has that error too, and shifts between like compounds should be surer. On the molecules by which we chose the PAW files, r²SCAN's shifts differed on average from those of all-electron PySCF, whose whole core relaxes, by 0.29 eV for S (6%; 6 molecules; 0.05 eV in the final-state part alone), 0.14 eV for Zn (6%; 3 molecules; 0.29 eV in the final-state part alone), 0.04 eV for Ga (2%; 4 molecules; 0.29 eV in the final-state part alone), 0.04 eV for In (2%; 3 molecules; 0.08 eV in the final-state part alone) and 0.03 eV for O (2%; 8 molecules; 0.05 eV in the final-state part alone). In tests on a few insulators and semiconductors, a line moved by 0.03 eV on average and 0.16 at most with the holes twice as far apart, at the same coverage (21 holes, in PBEsol); by 0.03 eV on average and 0.10 at most with a thicker slab (9 holes, in PBEsol); by 0.01 eV on average and 0.08 at most with a finer k-mesh (15 holes, in PBEsol); by 0.03 eV on average and 0.13 at most with a cutoff of 600 eV and exact projectors (9 holes, in r²SCAN). Between our thin slabs of one compound, the distance of the substrate's own lines from each other varies by up to about 0.4 eV (0.7 in SrTiO₃). No shift of a surface species from a free molecule was checked against measurements, and such a one also has the error of the face's vacuum level. The lines are for this coverage, and include the field of the species in the other cells. In three PBEsol tests outside metals, a quarter of the coverage moved a line by 0.14 to 0.37 eV, or 14 to 27% of the species' change to the vacuum level. A line also depends on its structure: bonds 0.02 Å shorter moved one molecule's Hf 4f by 0.22 eV.", "substrate": {"about": "Its own lines are of a hole on one atom near the clean slab's middle, which is only 5 Å under its outermost atoms, moved by their initial-state shifts to the mean of that element's atoms there.", "binding_energy_eV": {"In 3d5/2": {"r²SCAN": 450.38, "HSE06": 450.5, "PBEsol": 450.19}, "Ga 2p3/2": {"r²SCAN": 1123.01, "HSE06": 1123.15, "PBEsol": 1122.76}, "Zn 2p3/2": {"r²SCAN": 1027.16, "HSE06": 1027.3, "PBEsol": 1027.0}, "O 1s": {"r²SCAN": 536.04, "HSE06": 536.05, "PBEsol": 536.09}}, "standard_deviation_of_those_atoms'_levels_in_r²SCAN_eV": {"In": 0.25, "Ga": 0.2, "Zn": 0.23, "O": 0.27}, "electronic_permittivity_in_the_slab's_middle_in_r²SCAN": 4.2, "change_of_the_vacuum_level_from_the_clean_face's_in_r²SCAN_eV": -0.59}, "lines": [{"line": "S 2p3/2", "atom": "S1", "which_is": "S in H2S, bonded to 2 H, and to Zn of the surface", "atoms_like_it_with_itself": 1, "bond_lengths_ang": {"H": [1.34, 1.4], "surface Zn": [2.42]}, "hydrogen_bonds": ["donated to O, 1.87 Å from the H"], "height_over_the_clean_face's_outermost_heavy_atom_ang": 0.6, "binding_energy_eV": {"r²SCAN": 170.11, "HSE06": 170.21, "PBEsol": 169.97}, "shifts": [{"from": "free H2S's S bonded to 2 H", "eV": {"r²SCAN": -0.09, "HSE06": 0.01, "PBEsol": -0.23}, "initial-state_part_in_r²SCAN_eV": 1.93, "final-state_part_in_r²SCAN_eV": -2.02}], "in_r²SCAN": {"bader_charge_without_and_with_the_hole_e": [-0.17, -0.13], "species'_gain_of_bader_electrons_with_the_hole": 0.31, "correction_for_the_hole's_images_already_included_eV": 2.83}}, {"line": "Zn 2p3/2", "atom": "Zn2", "which_is": "surface Zn bonded to 3 O, and to S of the species", "atoms_like_it_with_itself": 1, "bond_lengths_ang": {"O": [1.91, 1.95, 2.03], "species S": [2.42]}, "height_over_the_clean_face's_outermost_heavy_atom_ang": -1.6, "binding_energy_eV": {"r²SCAN": 1027.66, "HSE06": 1027.8, "PBEsol": 1027.52}, "shifts": [{"from": "the substrate's own line", "eV": {"r²SCAN": 0.5, "HSE06": 0.5, "PBEsol": 0.52}, "initial-state_part_in_r²SCAN_eV": 0.51, "final-state_part_in_r²SCAN_eV": -0.01}], "in_r²SCAN": {"bader_charge_without_and_with_the_hole_e": [1.23, 1.79], "correction_for_the_hole's_images_already_included_eV": 2.58}}], "agreement_of_the_functionals": {"shifts_whose_sign_they_agree_on": 1, "shifts_whose_sign_they_disagree_on": 0, "other_shifts_within_0.1_eV_of_zero_in_one_or_more": 1, "their_mean_span": "0.13 eV, or 43% of the shifts' mean size"}, "clean_face's_top_atoms'_binding_energies_in_r²SCAN_eV": ["Zn bonded to 3 O, 3.0 Å deep: 1027.48", "Zn bonded to 3 O, 1.9 Å deep: 1028.13"], "structure": {"about": "In Å, with z along the outward normal. The atoms with lines are numbered, and the rest of the species and the slab's nearest atoms follow.", "cell_ang": [[10.829, 0.0, 0.0], [0.318, 10.751, 0.0], [0.0, 0.0, 23.0]], "atoms": ["S1 0.00 0.00 0.00", "Zn2 -1.03 -0.47 -2.14", "H -1.11 0.30 0.70", "H 0.26 1.33 -0.36", "O 1.05 3.00 -0.67", "O -0.82 1.34 -2.68", "O -2.89 -0.74 -2.65", "O 0.23 -1.80 -3.03", "In 2.67 2.43 -1.76", "Ga -3.35 -2.48 -2.37", "O 2.01 0.84 -2.88", "Ga -0.24 -2.12 -4.81", "In 0.50 1.40 -4.32", "Ga 0.58 4.34 -1.77", "O -0.13 -0.34 -5.40", "Zn 2.23 -1.01 -2.93", "O -2.07 -3.57 -3.36", "Ga -1.88 2.80 -2.98", "In -3.70 0.52 -4.20"]}, "run_times": ["the ground state of a slab in VASP, in PBEsol and then r²SCAN and then HSE06, with its answer to a field (96 atoms): 955 s on 16 vCPUs (AMD EPYC).", "a core hole of a slab in VASP, in PBEsol and then r²SCAN and then HSE06, 2 runs (96 atoms): 459 to 745 s each on 16 vCPUs (AMD EPYC, Intel Xeon)."]}